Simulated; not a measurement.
{"title": "A matched pair for the selective deposition of Mo: MoF₆, with AcOH as the inhibitor, on Mo(110) and on Al₂O₃", "precursor": "MoF₆ [molybdenum hexafluoride]", "inhibitor": "AcOH [acetic acid]", "co-reactant": "H₂ [hydrogen]", "series": ["Selective deposition: MoF₆ [molybdenum hexafluoride], after each inhibitor, on two surfaces. The first is bare Mo(110), and the second is amorphous Al₂O₃ with 7.2 OH per nm²"], "method": "Plane-wave PAW DFT, on periodic slabs. Learned potentials quenched any glass and proposed the poses and paths, and r²SCAN+rVV10 refined the lowest, so it gives the structures, bond lengths and charges. The other functionals' energies are single points on those structures, with hybrids only where the slab has a gap. A lower pose or path may exist, and only a few sorts of first reaction were searched. On a layer those were up to three sorts at what is left of the surface, and one attack on the inhibitor.", "known_errors": "Such calculations failed our test of whether they predict a measured selectivity. A kinetic rule, which we fixed beforehand, turned their energies into a call of growth on one surface, on the other, or with no selectivity. It was right for 22 of 50 published cases (44%), where always saying “no selectivity” is right for 25. Of the 25 selective cases it got 6 and had 3 backwards, and it called 9 of the other 25 selective. Where all the functionals agreed it was right for 19 of 38. On 24 further cases it got 11, as does that same guess. This tests the slabs, the energies and that rule together, and says nothing of any one energy's accuracy. The simpler comparisons of rates that are given here weren't tested themselves, and neither they nor the methods' agreement should be read as a forecast of whether or where a film grows. Each surface is one small, ideal patch, which is taken to stay as it is. A rate is that of the most reactive site that was found, however scarce, so a face with few such sites can seem as reactive as one with many. Steps, grain boundaries, dirt, later reactions, the precursor's decomposition in the gas and the growth of nuclei are left out, so a ratio of first steps' rates isn't a film's selectivity. This method's transition states missed our check against measurements: r²SCAN+rVV10 put 18 of 19, mostly of small molecules on silicon and metals, lower against the gas than experiments do, and was off by 0.38 eV on average (76% of their mean size, or 3.7 decades in a rate at 250 °C), and rev-vdW-DF2 by 0.30 eV (59%). A second check judged r²SCAN+rVV10's mean errors by pass marks that we fixed beforehand. Its measurements are mostly of small molecules, and its desorptions mostly of weakly bound ones, near 200 K. The 55 free-energy barriers to desorption from metals were 22% off, mostly too high, which passes, but is no better than guessing one value for all (rev-vdW-DF2 was 30% off, mostly too low, and misses). Without Au and Ag r²SCAN+rVV10's error is 32%, which would miss. The 31 on bare oxides and graphite were 18% off, which passes (rev-vdW-DF2 was 29% off, and misses). The 20 prefactors of desorption were 1.5 decades off, mostly too high, which only just passes, but is no better than guessing one value for all. The 16 free-energy barriers to a first reaction on metals were 26% off, mostly too low, which misses (rev-vdW-DF2 was 26% off, mostly too low, and misses). The 14 free-energy barriers to a layer's decomposition on metals were 51% off, mostly too high, which misses, and is no better than guessing one value for all (rev-vdW-DF2 was 50% off, and misses). The worst was four times too high, in a perfect layer that left its fragments no free site, and 3 more layers gave no value. The 10 chances that a precursor reacts at a collision were 4.2 decades off, too high in 8, which misses, and is no better than guessing one value for all (rev-vdW-DF2 was 4.0 decades off, too high in 8, and misses). About half of those references are our estimates from the dose that saturates a face, whereas the calculation is for its best site. The 12 chances that H₂ or CH₄ reacts at a collision with a metal were 1.6 decades off, too high in 12, which passes (rev-vdW-DF2 was 1.0 decades off, too high in 10, and passes). The 43 full layers' densities were 27% off, which misses. On metals the outcome was right for 42 of 43 molecules that react on heating, and 18 of 27 that leave whole, which misses. Another 5 of its slowest cases hadn't ended. No rate was checked for a precursor of Mo, Ru or Hf, on a native oxide, or for any precursor on a layer. The Al₂O₃ slab isn't in its lowest form. The values here count from the slab as it was prepared, unless they say otherwise.", "definitions": "Energies are electronic ones, in eV, with no zero-point term. A binding energy, a top and a reaction energy count from the surface and the molecule apart, and are negative where they lie lower. A reaction's top is its highest saddle, or what stands in for one, and its products may lie higher still. Its barrier is that top above the whole molecule's bound state, as it's given. No barrier was searched between that state and the gas or a path's start, so the desorption barrier is taken as the binding's size. A reaction's values are those of the site where its path was followed, and its product may lie lower at another. A table of the fastest reaction's rates takes each method's own fastest at each temperature. But on a layer each reaction's way in from the gas was followed too, and gives the top where it's the harder step. A layer's loss counts from the intact layer, with any co-reactant apart. It's that of one of the better-held molecules, so a weaker one may go sooner, and the last ones later. A method that has no value for it is given r²SCAN+rVV10's in the fates. Those and the uptakes are a freshly dosed layer's, before any co-reactant. A star marks what is bound to the surface, and ·H a molecule or ligand that has taken up a hydrogen.", "rates": {"about": "Rates are by transition-state theory, from each named method's energies on r²SCAN+rVV10's structures, with a value for each temperature. The spread is the range of the methods' logarithms. rev-vdW-DF2 and optB88-vdW are close kin, so their agreement shows little. Gases are ideal, with their translation, rigid rotation, symmetry number and spin. Calculated vibrations are r²SCAN+rVV10's harmonic ones, of the whole molecule and of the surface's light atoms that it engages. A small imaginary one counts as real, and any under 50 cm⁻¹ is raised to that. Vibrations from the clean face are r²SCAN+rVV10's harmonic ones for the same sort of state without the inhibitor, so they leave out any entropy that crowding takes. Estimated vibrations come from a rule of ours, which turns a gas's rigid motions into soft vibrations and is fitted to calculated ones, so their prefactors are only typical ones. On 919 calculated states, most of them outside that fit, it misses the free energy's thermal part by 12% on average (about 13-fold in a rate at 280 °C), and by far more with bulky ligands, so it's shifted to match a like calculated state where there is one. Every site is taken to cover 0.2 nm², to match the calculated one, to ignore its neighbours and to trap each molecule that strikes it while it's empty. Desorption follows from that by detailed balance. “At once” marks a constant over kT/h, about 10¹³ s⁻¹, where this theory fails and no spread is given. A reaction's rate is how fast an unreacted site is converted for good, if that were its only reaction. A product can fall back until its by-product leaves, or until a further step uses it up, which is assumed to take a second. Only the time that a site spends unreacted is counted, so a rate can exceed that step's. A reaction with no barrier, whose product lies below the bound molecule, is taken straight from the gas, with no wait as that molecule, so its rate is an upper limit. A layer's group that leaves as a molecule counts as lost only once it's in the gas. An H atom that splits off an arriving molecule on a metal is assumed not to return. The rate includes the wait for a molecule, so it can't exceed the collisions, and methods that all reach that limit may still differ on the barrier. Tunnelling, other conformers and a weakly bound molecule's free gliding are left out, so the spread isn't the whole error. These are single steps on an ideal face, and not rates of growth.", "celsius": [250, 400, 550], "pressures_Pa": {"inhibitor": 100, "co-reactant": 100}}, "surfaces": {"Mo(110)": {"is": "bare Mo(110)", "work_function_eV": {"r²SCAN+rVV10": 4.74}}, "Al₂O₃": {"is": "amorphous Al₂O₃ with 7.2 OH per nm²", "note": "This is one patch of 1.1 nm² of one glass, whose sites differ from each other and from other patches'.", "slab's_band_edges_from_the_vacuum_eV": {"r²SCAN+rVV10": {"highest_filled": -6.72, "lowest_empty": -2.14}, "HSE06-D3(BJ)": {"highest_filled": -7.6, "lowest_empty": -1.92}}}}, "precursor_on_the_clean_surfaces": {"Mo(110)": {"cell": "1.12 nm², 64 atoms before the gas, 3×3 k-points and 570 eV", "whole_molecule": {"held_by": "4 bonds between its F and the face's Mo and 2 bonds between its Mo and the face's Mo", "shortest_distances_Å": {"its F to the face's Mo": 2.07, "its Mo to the face's Mo": 3.21}, "its_most_stretched_bond": "Mo–F, by 13%", "bader_charge_of_the_bound_molecule_e": -1.64, "binding_energy_eV": {"r²SCAN+rVV10": -3.39, "rev-vdW-DF2": -2.59, "optB88-vdW": -2.79, "spread": "0.80 eV (24%)"}, "vibrations": "calculated", "desorption": {"log10_prefactor_per_second_at_400_C": 15.7, "log10_rate_constant_per_second": {"r²SCAN+rVV10": [-15.9, -8.8, -4.3], "rev-vdW-DF2": [-8.1, -2.8, 0.6], "optB88-vdW": [-4.3, -0.7]}}}, "fastest_reaction_by_r²SCAN+rVV10_at_400_C": {"equation": "MoF₆ → MoF₄* + F* + F*", "doubts": ["Some of these results are doubtful; see the notes after them."], "sort": "a reaction in which its Mo–F bond parts", "bader_charge_of_the_gas's_atoms_at_its_end_e": -3.02, "reaction_energy_eV": {"r²SCAN+rVV10": -6.16, "rev-vdW-DF2": -5.26}, "vibrations": "calculated", "notes_on_the_results": {"doubts": ["No barrier was found on the path to its product, so its rate is an upper limit.", "Its reaction energy is that of a lower form of the product, to which no way was calculated."]}}, "other_reactions": [{"equation": "MoF₆ → MoF₄* + F* + F*, in which further bonds part too", "doubts": ["Some of these results are doubtful; see the notes after them."], "r²SCAN+rVV10": {"reaction_energy_eV": -6.08}, "notes_on_the_results": {"doubts": ["Bonds other than its own changed too, and the energies include that.", "Its reaction energy is that of a lower form of the product, to which no way was calculated."]}}]}}, "inhibitor_on_the_clean_surfaces": {"Mo(110)": {"cell": "1.12 nm², 64 atoms before the gas, 3×3 k-points and 540 eV", "doubts": ["Some of these results are doubtful; see the notes after them."], "whole_molecule": {"held_by": "1 bond between its C and the face's Mo and 4 bonds between its O and the face's Mo", "shortest_distances_Å": {"its C to the face's Mo": 2.16, "its O to the face's Mo": 2.13}, "its_most_stretched_bond": "C–O, by 20%", "bader_charge_of_the_bound_molecule_e": -1.01, "binding_energy_eV": {"r²SCAN+rVV10": -1.94, "rev-vdW-DF2": -1.69, "optB88-vdW": -1.72, "spread": "0.25 eV (13%)"}, "vibrations": "calculated", "desorption": {"log10_prefactor_per_second_at_400_C": 18.4, "log10_rate_constant_per_second": {"r²SCAN+rVV10": [0.3, 4.4, 6.9], "rev-vdW-DF2": [2.8, 6.3, 8.5], "optB88-vdW": [2.5, 6.1, 8.3], "spread": [2.5, 1.9, 1.6]}}}, "fastest_reaction_by_r²SCAN+rVV10_at_400_C": {"equation": "AcOH → C₂H₃O* + O* + H*, in which further bonds part too", "sort": "scission of its O–H bond", "lengths_at_its_top_Å": {"O–H, parting": 1.26}, "bader_charge_of_the_gas's_atoms_at_its_end_e": -2.68, "reaction_energy_eV": {"r²SCAN+rVV10": -4.46, "rev-vdW-DF2": -4.04, "optB88-vdW": -4.04, "spread": "0.42 eV (9%)"}, "vibrations": "calculated", "log10_prefactor_per_second_at_400_C": 13.2, "notes_on_the_results": {"doubts": ["Bonds other than its own changed too, and the energies include that."]}}, "other_reactions": [{"equation": "AcOH → C₂H₃O₂* + H*, by C–H scission", "doubts": ["Some of these results are doubtful; see the notes after them."], "r²SCAN+rVV10": {"reaction_energy_eV": -2.2}, "notes_on_the_results": {"doubts": ["Its reaction energy is that of a lower form of the product, to which no way was calculated."]}}], "notes_on_the_results": {"doubts": ["The bound molecule has a bond far longer than in the gas (C–O, by 20%), so it's only loosely called whole."]}}, "Al₂O₃": {"cell": "1.11 nm², 111 atoms before the gas, 1×1 k-points and 540 eV", "doubts": ["Some of these results are doubtful; see the notes after them."], "whole_molecule": {"held_by": "1 bond between its O and the face's Al and 1 hydrogen bond between its H and the face's O", "shortest_distances_Å": {"its O to the face's Al": 1.88, "its H to the face's O": 1.4}, "its_most_stretched_bond": "O–H, by 12%", "bader_charge_of_the_bound_molecule_e": -0.08, "binding_energy_eV": {"r²SCAN+rVV10": -1.5, "rev-vdW-DF2": -1.32, "optB88-vdW": -1.42, "HSE06-D3(BJ)": -1.42, "ωB97M-V": -1.42, "spread": "0.18 eV (12%)"}, "vibrations": "calculated", "desorption": {"log10_prefactor_per_second_at_400_C": 18.1, "log10_rate_constant_per_second": {"r²SCAN+rVV10": [4.5, 7.6, 9.5], "rev-vdW-DF2": [6.2, 8.9, 10.5], "optB88-vdW": [5.3, 8.2], "HSE06-D3(BJ)": [5.3, 8.2], "ωB97M-V": [5.3, 8.2]}}}, "fastest_reaction_by_r²SCAN+rVV10_at_400_C": {"equation": "OH* + AcOH → OAc* + H₂O", "sort": "condensation of its O–H with the face's O–H group", "lengths_at_its_top_Å": {"O–H, parting": 1.03, "H–O, forming": 1.53, "Al–O, forming": 2.64}, "reaction_energy_with_the_by_product_in_the_gas_eV": {"r²SCAN+rVV10": -0.63, "rev-vdW-DF2": -0.54, "optB88-vdW": -0.62, "HSE06-D3(BJ)": -0.71, "ωB97M-V": -0.67, "spread": "0.17 eV (27%)"}, "the_same_with_the_product_settled_to_a_lower_form_which_the_rates_do_not_use_eV": {"r²SCAN+rVV10": -0.81, "rev-vdW-DF2": -0.67, "optB88-vdW": -0.75, "HSE06-D3(BJ)": -0.77, "ωB97M-V": -0.9, "spread": "0.23 eV (28%)"}, "desorption_barrier_of_the_by_product_eV": {"r²SCAN+rVV10": 0.39, "rev-vdW-DF2": 0.35, "optB88-vdW": 0.35, "HSE06-D3(BJ)": 0.23, "ωB97M-V": 0.24, "spread": "0.16 eV (41%)"}, "vibrations": "calculated and estimated", "log10_prefactor_per_second_at_400_C": 13.4}, "other_reactions": [{"equation": "AcOH → OAc* + H*, by O–H scission", "doubts": ["Some of these results are doubtful; see the notes after them."], "r²SCAN+rVV10": {"reaction_energy_eV": -1.46}, "notes_on_the_results": {"doubts": ["At 400 °C its product mostly falls back.", "Its top is a saddle that a separate search of ours found, and wasn't converged again here.", "Its reaction energy is that of a lower form of the product, to which no way was calculated."]}}], "notes_on_the_results": {"doubts": ["One of the face's protons moved to, or well towards, another atom under the bound molecule. The binding includes that, and no barrier to it was searched for."]}}}, "inhibitor_layers": {"Mo(110)": {"form": "a layer of C₂H₃O and O from AcOH, held by C–Mo and O–Mo bonds (AcOH → C₂H₃O* + O* + ½ H₂)", "doubts": ["Some of these results are doubtful; see the notes after them."], "molecules_in_the_cell": 6, "molecules_per_nm2": 3.9, "bonds_to_the_face_of_its_largest_fragment": {"C–Mo": {"for_each_molecule": 2.8, "mean_Å": 2.27}, "O–Mo": {"for_each_molecule": 2.7, "mean_Å": 2.21}}, "share_of_the_face_hidden_from_above": 0.85, "widest_opening_from_above_Å": 1.7, "widest_opening_with_one_missing_Å": 2.7, "energy_of_adding_the_first_eV": {"r²SCAN+rVV10": -3.98, "optB88-vdW": -3.73}, "loss_by_heat": {"equation": "C₂H₃O* → CH₃* + CO*", "doubts": ["An acid's layer on a metal may also decompose by C–O or C–H scission, which wasn't searched, and so may go far sooner than this.", "Some of these results are doubtful; see the notes after them."], "vibrations": "calculated and estimated", "notes_on_the_results": {"doubts": ["By r²SCAN+rVV10 at 400 °C its product mostly falls back, so its rate of crossing is an upper limit on its decomposing by this path.", "In C₂H₃O* → CH₃* + CO* nothing was followed to the gas. Its products lie where the path ended, which may be far above their lowest places. So the molecule may decompose nearly as fast as it crosses that top."]}}, "loss_by_H₂": {"equation": "C₂H₃O* + H₂ → C₂H₄O + H*", "doubts": ["Some of these results are doubtful; see the notes after them."], "vibrations": "calculated", "notes_on_the_results": {"doubts": ["The layer is crowded, in that its weakest molecule gains 1.1 eV less than a lone one in r²SCAN+rVV10. Any one molecule's loss can relieve that, so a fast loss may only thin the layer."]}}, "notes_on_the_results": {"doubts": ["A lone molecule's first product reacted further as DFT relaxed it, and the layer is of what it became. In a crowded layer that might not happen."]}}, "Al₂O₃": {"form": "a layer of C₂H₃O₂ from AcOH, held by O–Al bonds, in place of some of the face's OH (AcOH + OH* → C₂H₃O₂* + H₂O)", "height_Å": 2.7, "bonds_to_the_face": {"O–Al": {"for_each_molecule": 1.7, "mean_Å": 1.9}}, "hydrogen_bonds": {"the face's O–H to its O": {"for_each_molecule": 0.3, "mean_Å": 1.66}}, "share_of_the_face_hidden_from_above": 0.86, "widest_opening_from_above_Å": 1.9, "widest_opening_with_one_missing_Å": 3.0, "face's_protons_left_in_the_cell": {"O–H": 2}, "energy_of_adding_the_first_eV": {"r²SCAN+rVV10": -0.81, "rev-vdW-DF2": -0.65, "optB88-vdW": -0.74, "HSE06-D3(BJ)": -0.77, "ωB97M-V": -0.88, "spread": "0.23 eV (28%)"}, "loss_by_heat": {"equation": "C₂H₃O₂* + H* → AcOH", "doubts": ["Some of these results are doubtful; see the notes after them."], "reaction_energy_with_the_by_product_in_the_gas_eV": {"r²SCAN+rVV10": 1.82, "rev-vdW-DF2": 1.57, "optB88-vdW": 1.78, "HSE06-D3(BJ)": 1.63, "ωB97M-V": 1.86, "spread": "0.29 eV (16%)"}, "vibrations": "calculated and estimated", "notes_on_the_results": {"doubts": ["Its top has no imaginary vibration among the atoms that were moved, so it's very flat, or needs more of the face to move.", "Bonds other than its own changed too, and the energies include that.", "The step C₂H₃O₂* + H* → AcOH uses up a cell's 2 remaining acidic H, so by itself it can take at most 2 of its 6 molecules, and only thins the layer.", "The layer is crowded, in that its weakest molecule gains 1.1 eV less than a lone one in r²SCAN+rVV10. Any one molecule's loss can relieve that, so a fast loss may only thin the layer."]}}, "loss_by_H₂": {"equation": "C₂H₃O₂* + H₂ → AcOH + H*", "doubts": ["Some of these results are doubtful; see the notes after them."], "vibrations": "calculated", "notes_on_the_results": {"doubts": ["The layer is crowded, in that its weakest molecule gains 1.1 eV less than a lone one in r²SCAN+rVV10. Any one molecule's loss can relieve that, so a fast loss may only thin the layer."]}}, "notes_on_the_results": {"doubts": ["At 200 °C, with the inhibitor at 100 Pa and what it gives off at 0.1 Pa, this layer's free energy is up to 0.5 eV a cell above that of a layer of 4 molecules, by r²SCAN+rVV10 and a lone molecule's thermal terms. So it would fill only with more of the inhibitor, or less of that gas."]}}}, "precursor_on_a_full_layer": {"Mo(110)": {"note": "These take the layer as given, though r²SCAN+rVV10 doesn't show it to stay at 250 or 400 or 550 °C.", "cell": "1.54 nm², with 130 atoms in the slab and its layer, 2×2 k-points and a cutoff of 570 eV", "doubts": ["Some of these results are doubtful; see the notes after them."], "whole_molecule": {"held_by": "the charge that it has traded with the surface, with no bond or hydrogen bond, going by distances", "shortest_distances_Å": {"its F to an inhibitor's H": 2.16}, "height_of_its_Mo_above_the_undisturbed_layer's_highest_heavy_atom_Å": 1.4, "bader_charge_of_the_bound_molecule_e": -0.73, "binding_energy_eV": {"r²SCAN+rVV10": -1.28, "rev-vdW-DF2": -0.96, "optB88-vdW": -1.19, "spread": "0.32 eV (25%)"}, "vibrations": "estimated", "desorption": {"log10_prefactor_per_second_at_400_C": 15.3, "log10_rate_constant_per_second": {"r²SCAN+rVV10": [4.3, 6.8], "rev-vdW-DF2": [7.4, 9.2, 10.3], "optB88-vdW": [5.2, 7.5, 8.9]}}}, "fastest_reaction_by_r²SCAN+rVV10_at_400_C": {"equation": "[O]* + MoF₆ → F* + [O]MoF₅*, where the inhibitor's group is in square brackets, and the product has changes beyond this equation (with all the products on the surface, 1 more F parted from the Mo)", "doubts": ["What leaves is a radical, with one unpaired electron.", "Some of these results are doubtful; see the notes after them."], "sort": "an attack at the O that anchors the inhibitor, with a ligand going to the face's Mo", "reaction_energy_eV": {"r²SCAN+rVV10": -2.22, "rev-vdW-DF2": -1.47, "optB88-vdW": -1.78, "spread": "0.75 eV (34%)"}, "vibrations": "estimated", "notes_on_the_results": {"doubts": ["No barrier was found on the path to its product. By r²SCAN+rVV10 at 400 °C its product mostly falls back, so its rate rests on the assumed further step, and would be higher if that is quicker.", "That nothing hinders its way from the gas is the learned potential's finding alone.", "The surface without what leaves was built afresh from the undisturbed layer, which gave a lower form than the search's own. No path to that form was searched.", "Other bonds changed too, or an inhibitor was pushed up, and the energies include that."]}}, "other_reactions": [{"equation": "MoF₆ → MoF₄* + F* + F*", "doubts": ["Some of these results are doubtful; see the notes after them."], "r²SCAN+rVV10": {"reaction_energy_eV": -2.13}, "notes_on_the_results": {"doubts": ["No barrier was found.", "At 400 °C its product mostly falls back.", "That nothing hinders its way from the gas is the learned potential's finding alone."]}}, {"doubts": ["Some of these results are doubtful; see the notes after them."], "r²SCAN+rVV10": {"reaction_energy_eV": -2.22}, "notes_on_the_results": {"doubts": ["Its top is a constrained structure, and no saddle.", "At 400 °C its product mostly falls back.", "Its top is a structure with its reacting bonds held near the proposed lengths, since DFT's own scan from there met no smooth crest (a tenth of such scans rose by over 0.2 eV and then fell).", "Other bonds changed too, or an inhibitor was pushed up, and the energies include that."]}}, {"equation": "MoF₆ → its products* (Mo–F parted)", "doubts": ["Some of these results are doubtful; see the notes after them."], "r²SCAN+rVV10": {"reaction_energy_eV": -2.04}, "notes_on_the_results": {"doubts": ["No barrier was found.", "At 400 °C its product mostly falls back.", "That nothing hinders its way from the gas is the learned potential's finding alone."]}}], "notes_on_the_results": {"doubts": ["The bound precursor is partly or wholly an ion, with no bond to the face or the layer. Such ions repel, so this binding holds only for about one to a cell, and doesn't show that they would fill the sites. No hybrid checked that transfer of charge, which semilocal functionals tend to overstate."]}}, "Al₂O₃": {"note": "These take the layer as given, though r²SCAN+rVV10 doesn't show it to stay at 400 or 550 °C.", "cell": "1.11 nm², with 141 atoms in the slab and its layer, 1×1 k-points and a cutoff of 570 eV", "doubts": ["Some of these results are doubtful; see the notes after them."], "not_searched": ["The products of scission of its Mo–F bond didn't keep their bonds as DFT relaxed them."], "whole_molecule": {"held_by": "bonding of its Mo to an inhibitor's O", "shortest_distances_Å": {"its Mo to an inhibitor's O": 2.2}, "height_of_its_Mo_above_the_undisturbed_layer's_highest_heavy_atom_Å": -0.8, "bader_charge_of_the_bound_molecule_e": -0.25, "binding_energy_eV": {"r²SCAN+rVV10": -0.69, "rev-vdW-DF2": -0.25, "optB88-vdW": -0.55, "HSE06-D3(BJ)": -0.38, "spread": "0.44 eV (64%)"}, "vibrations": "estimated", "desorption": {"log10_rate_constant_per_second": {"r²SCAN+rVV10": [12.0, "at once", "at once"], "rev-vdW-DF2": ["at once", "at once", "at once"], "optB88-vdW": ["at once", "at once", "at once"], "HSE06-D3(BJ)": ["at once", "at once", "at once"]}}}, "notes_on_the_results": {"doubts": ["The search met a form of the layer that lies 0.28 eV below the one that it was given, and its energies count from that.", "The search moved inhibitors by up to 2.1 Å across the face, and the energies include that. No barrier to those moves was calculated, so the layer may block more than this shows."]}}}, "precursor_on_a_layer_with_one_molecule_missing": {"Mo(110)": {"note": "These take the layer as given, though r²SCAN+rVV10 doesn't show it to stay at 250 or 400 or 550 °C.", "cell": "1.54 nm², with 123 atoms in the slab and its layer, 2×2 k-points and a cutoff of 570 eV", "not_searched": ["No further reaction was searched, since in the learned potential the precursor reacts freely with the face itself."], "whole_molecule": "No adsorbed state in which it stays whole is given.", "other_reactions": [{"equation": "MoF₆ → its products* (Mo–F parted)", "doubts": ["Some of these results are doubtful; see the notes after them."], "r²SCAN+rVV10": {"reaction_energy_eV": -2.1}, "notes_on_the_results": {"doubts": ["No barrier was found.", "At 400 °C its product mostly falls back.", "That nothing hinders its way from the gas is the learned potential's finding alone."]}}], "notes_on_the_results": {"doubts": ["No sound bound state of the whole precursor was found, but a pose reacted as DFT relaxed it."]}}, "Al₂O₃": {"note": "These take the layer as given, though r²SCAN+rVV10 doesn't show it to stay at 400 or 550 °C.", "cell": "1.11 nm², with 136 atoms in the slab and its layer, 1×1 k-points and a cutoff of 570 eV", "whole_molecule": {"held_by": "no bond or hydrogen bond, going by distances", "shortest_distances_Å": {"its F to the face's Al": 2.97}, "height_of_its_Mo_above_the_undisturbed_layer's_highest_heavy_atom_Å": -1.5, "bader_charge_of_the_bound_molecule_e": -0.08, "binding_energy_eV": {"r²SCAN+rVV10": -0.57, "rev-vdW-DF2": -0.36, "optB88-vdW": -0.65, "HSE06-D3(BJ)": -0.54, "spread": "0.29 eV (51%)"}, "vibrations": "estimated", "desorption": {"log10_prefactor_per_second_at_400_C": 15.3, "log10_rate_constant_per_second": {"r²SCAN+rVV10": [11.2, 12.2, 12.7], "rev-vdW-DF2": ["at once", "at once", "at once"], "optB88-vdW": [10.5, 11.6, 12.2], "HSE06-D3(BJ)": [11.5, 12.4, 12.9]}}}, "fastest_reaction_by_r²SCAN+rVV10_at_400_C": {"equation": "O–H* + MoF₆ → O–MoF₅* + HF", "doubts": ["Some of these results are doubtful; see the notes after them."], "sort": "exchange of its F with the face's O–H", "lengths_at_its_top_Å": {"O–H, parting": 1.28, "H–F, forming": 1.1, "Mo–O, forming": 2.16}, "reaction_energy_with_the_by_product_in_the_gas_eV": {"r²SCAN+rVV10": 0.13, "rev-vdW-DF2": 0.42, "optB88-vdW": 0.16, "HSE06-D3(BJ)": 0.13, "spread": "0.29 eV (223%)"}, "desorption_barrier_of_the_by_product_eV": {"r²SCAN+rVV10": 0.48, "rev-vdW-DF2": 0.4, "optB88-vdW": 0.45, "HSE06-D3(BJ)": 0.39, "spread": "0.09 eV (19%)"}, "vibrations": "from the clean face and estimated", "log10_prefactor_per_second_at_400_C": 10.7, "notes_on_the_results": {"doubts": ["The search met a form of the layer that lies 0.39 eV below the one that it was given, and its energies count from that.", "The search moved inhibitors by up to 3.7 Å across the face, and the energies include that. No barrier to those moves was calculated, so the layer may block more than this shows.", "Other bonds changed too, or an inhibitor was pushed up, and the energies include that."]}}, "other_reactions": [{"equation": "MoF₆ → MoF₅* + F*, where the product has changes beyond this equation (1 F–H bond formed with the surface's H)", "doubts": ["Some of these results are doubtful; see the notes after them."], "r²SCAN+rVV10": {"reaction_energy_eV": 0.67}, "notes_on_the_results": {"doubts": ["At 400 °C its product mostly falls back.", "The search met a form of the layer that lies 0.39 eV below the one that it was given, and its energies count from that.", "The search moved inhibitors by up to 3.3 Å across the face, and the energies include that. No barrier to those moves was calculated, so the layer may block more than this shows.", "Other bonds changed too, or an inhibitor was pushed up, and the energies include that."]}}], "notes_on_the_results": {"doubts": ["The search met a form of the layer that lies 0.39 eV below the one that it was given, and its energies count from that."]}}}, "run_times": {"about": "Measured hours of all the calculations that this pair draws on, most of which other records share. A card is a GPU.", "programs": ["dft", "dft", "PET-MAD-S 1.6.0", "simple-dftd3 1.7"], "r²SCAN+rVV10": {"core_hours": 2096.62}, "rev-vdW-DF2": {"core_hours": 183.08}, "optB88-vdW": {"core_hours": 209.9}, "HSE06-D3(BJ)": {"core_hours": 24.58, "card_hours": 0.17}, "ωB97M-V": {"core_hours": 18.2, "card_hours": 0.26}, "searches, and other runs": {"core_hours": 696.8, "card_hours": 0.35}}}